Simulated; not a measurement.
{"formula": "CaMgSbI", "space_group": "R-3m", "property": "one free layer's structure and bands, and the energy to peel it off the crystal", "method": {"name": "r²SCAN+rVV10, with HSE06 for the gap that is marked so", "program": "dft", "known_error": "In our tests its exfoliation energies lay within the wide scatter of measurements for three crystals and 35% under the one measurement for a fourth, the gaps of 11 monolayers were on average a fifth narrower than tunnelling spectra give on a substrate (which itself narrows them), and the ionisation energies of three dichalcogenides were within 0.15 eV of the usual values on a substrate, so that with the narrow gaps their affinities came out 0.4 to 0.6 eV too large, while wide-gap BN's ionisation energy was 1.5 eV too small. Those tests were all without HSE06."}, "notes": ["The layer's other figures leave out spin–orbit coupling.", "The shortest contact between the crystal's layers is I–I.", "The layer was relaxed with about 14 Å of vacuum between its images, keeping its symmetry, and wasn't tested for distortions or unstable vibrations. Its cell is converged to about 0.3% by its stress, with any steps made between relaxations in fixed cells.", "The space group and the ground state are the bulk crystal's, as are the sizes of the errors in the later notes, though their warnings about the method hold for the layer too.", "The remaining notes are on the crystal's structure and ground state.", "The gap in r²SCAN+rVV10 is typically 20 to 30% too narrow, by our tests.", "With spin–orbit coupling a gap in r²SCAN+rVV10 is usually too narrow, so it needn't be nearer the real one than the gap without."], "caution": "Some of these results are doubtful; see the notes after them.", "values": {"exfoliation_energy_meV_per_Å2": 11.0, "exfoliation_energy_meV_per_atom": 25, "layer_band_gap_eV": 1.87, "layer_gap_is_direct": false, "layer_least_direct_gap_eV": 2.61, "layer_valence_top_at": "Γ", "layer_conduction_bottom_at": "M", "layer_band_gap_hse06_eV": 2.11, "layer_band_gap_with_spin_orbit_eV": 1.67, "layer_ionisation_energy_eV": 5.44, "layer_electron_affinity_eV": 3.57, "layer_magnetic_order": "none", "layer_thickness_between_outermost_nuclei_Å": 11.01, "layer_strain_when_freed_percent": 0.0, "layer_spacing_in_the_crystal_Å": 14.4, "shortest_contact_between_layers_Å": 4.32}, "structure": {"free_layer": {"layer_group_in_its_standard_setting": "p-3m1", "cell": {"a": 4.604, "b": 4.604, "gamma": 120.0}, "columns": ["element", "x", "y", "height_Å"], "atoms": [["Ca", 0.0, 0.0, -3.806], ["Ca", 0.0, 0.0, 3.806], ["Mg", 0.3333, 0.6667, -0.979], ["Mg", 0.6667, 0.3333, 0.979], ["Sb", 0.6667, 0.3333, -1.927], ["Sb", 0.3333, 0.6667, 1.927], ["I", 0.3333, 0.6667, -5.506], ["I", 0.6667, 0.3333, 5.506]], "relaxed_in": "r²SCAN+rVV10"}, "bulk_crystal": {"cell": {"a": 4.604, "c": 43.21}, "sites": [["Ca", "6c", 0, 0, 0.088], ["Mg", "6c", 0, 0, 0.3106], ["Sb", "6c", 0, 0, 0.378], ["I", "6c", 0, 0, 0.2061]], "relaxed_in": "r²SCAN+rVV10", "starting_structure": "a calculated one from the Alexandria database"}}, "ground_state": {"method": "r²SCAN+rVV10", "program": "dft", "energy_above_hull_meV_per_atom": 7, "magnetic_order": "none"}, "notes_on_the_results": {"notes": ["Where the edges lie is less sure than the gap, since other valleys may come close.", "In HSE06, by the DFT code, at the same positions and without spin–orbit coupling, the layer's gap is 2.11 eV, indirect by 0.65 eV. The crystal's gap in HSE06 is 2.07 eV.", "In the DFT code's r²SCAN+rVV10, the layer's gap is 1.67 eV with spin–orbit coupling and 1.87 eV without."]}, "run_times": {"this_property": ["r²SCAN+rVV10 single point, 7 runs (8 atoms): from 4 s (50 k-points) to 13 s (25 k-points, cell with vacuum) on 4 vCPUs, summing to 53 s.", "r²SCAN+rVV10 relaxation in a fixed cell, 2 runs (8 atoms, 25 k-points, cell with vacuum): 11 s (4 steps) and 13 s (5 steps) on 4 vCPUs (Intel Xeon).", "r²SCAN+rVV10 single point with band energies, 4 runs (8 atoms, 25 k-points, cell with vacuum): from 11 s (bands at 16 k-points) to 26 s (bands at 27 k-points) on 4 vCPUs (Intel Xeon), summing to 66 s.", "HSE06 single point with band energies, 2 runs (8 atoms): 16 s (25 k-points, bands at 3 k-points, cell with vacuum) and 24 s (49 k-points, bands at 2 k-points) on 16 vCPUs.", "r²SCAN+rVV10+SOC single point with band energies, 2 runs (8 atoms, 25 k-points, cell with vacuum): 7 s (with a search for the band edges over many further k-points) and 16 s (bands at 9 k-points) on 16 vCPUs.", "Together these used 26 vCPU-minutes."]}}